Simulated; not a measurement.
{"formula": "EuAu5", "space_group": "P6/mmm", "property": "electric field gradients and quadrupole couplings", "method": {"name": "r²SCAN", "program": "dft", "known_error": "These runs use the DFT code's usual PAW data, as the ground state did."}, "notes": ["The gradients are for atoms at rest. Vzz is the tensor's principal value of largest size. A coupling is the size of eQVzz/h, for the isotope's tabulated quadrupole moment Q (Stone, IAEA, INDC(NDS)-0833, 2021). A site's number counts its element's sites in the structure's order.", "Spin–orbit coupling is left out, which can move the gradients at and beside Eu and Au. In our tests it moved some heavy elements' by next to nothing, and Bi's in Bi₂Se₃ by over half.", "We haven't compared a gradient at Eu with measurement, so the known error doesn't cover it.", "The gradients are those of the magnetic state, whose order, uneven filling of the orbitals or slight distortion can give a site a gradient or an asymmetry that the structure's symmetry forbids. Where it makes a site's atoms differ, the largest is given. An NQR line leaves out the hyperfine field of that order, which would split it.", "The remaining notes are on the crystal's structure and ground state.", "r²SCAN puts Eu's filled 4f levels too high, which narrows the gap of a compound of divalent Eu or closes it, and its volume can be 5% too small.", "r²SCAN can choose the wrong magnetic order in a metal."], "caution": "Some of these results are doubtful; see the notes after them.", "values": {"sites": {"Eu": {"Vzz_1e21_V_per_m2": 11.5, "asymmetry": 0.0, "isotope": "151Eu", "quadrupole_coupling_size_MHz": 252, "highest_NQR_line_MHz": 75.5}, "Au1": {"Vzz_1e21_V_per_m2": -23.1, "asymmetry": 0.0, "Vzz_axis": "along c", "isotope": "197Au", "quadrupole_coupling_size_MHz": 305, "highest_NQR_line_MHz": 152}, "Au2": {"Vzz_1e21_V_per_m2": 22.5, "asymmetry": 0.73, "Vzz_axis": "at right angles to c", "isotope": "197Au", "quadrupole_coupling_size_MHz": 297, "highest_NQR_line_MHz": 161}}}, "structure": {"cell": {"a": 5.6, "c": 4.642}, "sites": [["Eu", "1a", 0, 0, 0], ["Au", "2c", "1/3", "2/3", 0], ["Au", "3g", 0.5, 0, 0.5]], "relaxed_in": "r²SCAN", "starting_structure": "a measured one from the Crystallography Open Database"}, "ground_state": {"method": "r²SCAN", "program": "dft", "energy_above_hull_meV_per_atom": 4, "magnetic_order": "ferromagnetic"}, "notes_on_the_results": {"notes": ["By Löwdin's projections in the DFT code, Au1's d orbitals hold 9.72 electrons, and dxy + dx²−y² − (dxz + dyz)/2 − dz² is +0.03, with z along the axis of Vzz; Au2's d orbitals hold 9.72 electrons, and dxy + dx²−y² − (dxz + dyz)/2 − dz² is −0.02, with z along the axis of Vzz. These counts move charge from anions to cations, so they compare only between sites with like neighbours, and to about 0.03 electron. A positive imbalance makes Vzz more positive, but uneven p orbitals, which aren't counted, often outweigh it.", "The gradient at Au1 and Au2 is less sure than the known error says. Those of linear gold(I) were 11 to 38% too small, and those of square-planar gold(III) up to 1.9 mm/s off, most of all where the measured one is near zero.", "At Eu, a coarser mesh of k-points may change the gradient by up to a quarter, or by 0.04 × 10²¹ V/m² where it is small.", "The remaining notes are on the crystal's structure and ground state.", "Spin–orbit coupling takes the ground state's density of states at the Fermi level from 0.41 to 0.57 per eV per atom. So large a change may come from a sharp peak, and is then unreliable."]}, "run_times": {"this_property": ["r²SCAN single point with electric field gradients (6 atoms, 4,050 k-points, spin-polarised): 98 s on 4 vCPUs (Intel Xeon).", "r²SCAN single point with electric field gradients on a coarser k-mesh as a check (6 atoms, 2,016 k-points, spin-polarised): 3.0 min on 4 vCPUs (Intel Xeon).", "r²SCAN single point (6 atoms, 972 k-points, spin-polarised): 62 s on 4 vCPUs (AMD EPYC).", "Together these used 23 vCPU-minutes."]}}